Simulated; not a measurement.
{"formula": "Zr5BSb3", "space_group": "P6_3/mcm", "property": "plasma frequency and Fermi velocity", "method": {"name": "r²SCAN", "program": "The DFT code and BoltzTraP2 26.3.1", "known_error": "In our tests on 28 metals, its plasma frequencies missed the measured ones by 13% in the median and were mostly too high, most of all in the magnets Fe and FeSn, at 1.7 and 2.6 times the measured."}, "notes": ["BoltzTraP2 interpolated the bands from 360 irreducible k-points. The sums over the Fermi surface are at 300 K, without spin–orbit coupling. The plasma frequency is Drude's, unscreened. All electrons are taken to have one mean free path λ, which isn't calculated. Correlations that make electrons heavier are left out."], "values": {"plasma_frequency_eV": 2.43, "rms_fermi_velocity_1e5_m_per_s": 3.86, "resistivity_times_mean_free_path_1e-16_ohm_m2": 33.7, "lowest_plasma_frequency_eV": 2.25, "highest_plasma_frequency_eV": 2.75, "resistivity_times_mean_free_path_along_best_axis_1e-16_ohm_m2": 25.4, "resistivity_times_mean_free_path_along_worst_axis_1e-16_ohm_m2": 40.3}, "structure": {"cell": {"a": 8.492, "c": 5.789}, "sites": [["Zr", "4d", "1/3", "2/3", 0], ["Zr", "6g", 0.2334, 0, 0.25], ["B", "2b", 0, 0, 0], ["Sb", "6g", 0.601, 0, 0.25]], "relaxed_in": "r²SCAN", "starting_structure": "a calculated one from the Open Quantum Materials Database"}, "ground_state": {"method": "r²SCAN", "program": "dft", "energy_above_hull_meV_per_atom": 0, "magnetic_order": "none"}, "notes_on_the_results": {"notes": ["The plasma frequency is 2.25 eV in the ab plane and 2.75 along c, with a root mean square of 2.43. On their own k-mesh, these sums have 0.30 states per eV and atom at the Fermi level.", "The resistivity times λ is 40.3 × 10⁻¹⁶ Ω m² in the ab plane and 25.4 along c, with a harmonic mean of 33.7."]}, "run_times": {"this_property": ["r²SCAN single point with band energies, 7 runs (18 atoms, 175 k-points): from 13 s (bands at 35 k-points) to 48 s (bands at 320 k-points) on 16 vCPUs (AMD EPYC), summing to 3.5 min.", "BoltzTraP2, band interpolation and Boltzmann transport, 4 runs (18 atoms, 7 bands): from 2 s (35 irreducible k-points) to 3 s (360 irreducible k-points) on 4 vCPUs (Intel Xeon), summing to 9 s.", "Together these used 57 vCPU-minutes."]}}